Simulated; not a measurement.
{"formula": "VFe2Co", "space_group": "F-43m", "property": "plasma frequency and Fermi velocity", "method": {"name": "r²SCAN", "program": "The DFT code and BoltzTraP2 26.3.1", "known_error": "In our tests on 28 metals, its plasma frequencies missed the measured ones by 13% in the median and were mostly too high, most of all in the magnets Fe and FeSn, at 1.7 and 2.6 times the measured."}, "notes": ["BoltzTraP2 interpolated the bands from 145 irreducible k-points. The sums over the Fermi surface are at 300 K, without spin–orbit coupling. The plasma frequency is Drude's, unscreened. All electrons are taken to have one mean free path λ, which isn't calculated. Correlations that make electrons heavier are left out.", "These are the figures of the magnetic order that is given, and can change much with that order.", "The remaining notes are on the crystal's structure and ground state.", "r²SCAN puts the magnetic metals Cr, Fe and Co too low in energy beside many of their compounds, so one that has been made can seem unstable, most of all where that element is among its competing phases.", "r²SCAN can give a metal moments that are too large, or that the real one lacks, and can choose the wrong order."], "structure": {"cell": {"a": 5.733}, "sites": [["V", "4a", 0, 0, 0], ["Fe", "4b", 0.5, 0.5, 0.5], ["Fe", "4c", 0.25, 0.25, 0.25], ["Co", "4d", 0.75, 0.75, 0.75]], "relaxed_in": "r²SCAN", "starting_structure": "a calculated one from the Open Quantum Materials Database"}, "values": {"plasma_frequency_eV": 4.08, "rms_fermi_velocity_1e5_m_per_s": 3.68, "resistivity_times_mean_free_path_1e-16_ohm_m2": 11.5, "spin_polarisation_of_current_percent": 56}, "ground_state": {"method": "r²SCAN", "program": "dft", "energy_above_hull_meV_per_atom": 70, "magnetic_order": "ferrimagnetic"}, "notes_on_the_results": {"notes": ["The mean plasma frequency is 3.60 eV for the majority spin and 1.91 eV for the minority spin, which add in squares. In these sums the two spins have 0.43 and 0.12 states per eV and atom, with root-mean-square velocities of 3.69 and 3.64 × 10⁵ m/s. With one relaxation time, the current's spin polarisation is 56%, in favour of the majority spin."]}, "run_times": {"this_property": ["r²SCAN single point with band energies, 3 runs (4 atoms, 16×16×16 k-mesh, spin-polarised): from 10 s (bands at 145 k-points) to 33 s (bands at 72 k-points) on 4 vCPUs, summing to 59 s.", "BoltzTraP2, band interpolation and Boltzmann transport, 2 runs (4 atoms, 9 bands): 7 s (72 irreducible k-points) and 8 s (145 irreducible k-points) on 4 vCPUs (AMD EPYC).", "Together these used 4.9 vCPU-minutes."]}}